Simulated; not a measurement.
{"formula": "La3PuO4Cl4", "space_group": "Pmm2", "property": "magnetic ordering temperature, exchange couplings and magnons", "method": {"name": "r²SCAN+U (U = 1 eV on Pu) fit to collinear orders' energies, with a classical Monte Carlo", "program": "The DFT code and UppASD 6.0.2", "known_error": "Our tests had too few crystals with such spins to give its error."}, "notes": ["These values belong to the calculated collinear order, which may well not be the real one, and another order would have others.", "The couplings are from the energies of collinear orders, with the relaxed crystal held. 14 runs were made, in cells of up to 24 atoms. The k-meshes have 24 to 30 points. The order's distortion, which is averaged out of the structure, is left out of these runs too. It lowers the calculated order, so the model can understate that order's stability and its ordering temperature.", "The Curie–Weiss temperature is much rougher than an ordering temperature, and can have the wrong sign where couplings compete.", "With the same couplings, quantum spins S would have mean-field and Curie–Weiss temperatures (S + 1)/S times as large as these classical ones.", "With a U the couplings and magnons may still be too strong. Classical spins order too low, which can hide that in the temperature.", "The remaining notes are on the crystal's structure and ground state.", "With spin–orbit coupling a gap in r²SCAN+U is usually too narrow, so it needn't be nearer the real one than the gap without.", "r²SCAN+U can choose the wrong magnetic order, or give one to a crystal that really has none."], "caution": "Some of these results are doubtful; see the notes after them.", "values": {"curie_temperature_K": null}, "structure": {"cell": {"a": 4.095, "b": 8.191, "c": 6.931}, "sites": [["La", "1a", 0, 0, 0], ["La", "2h", 0.5, 0.2513, 0.3512], ["Pu", "1b", 0, 0.5, 0.0035], ["O", "1c", 0.5, 0, 0.1759], ["O", "1d", 0.5, 0.5, 0.1738], ["O", "2g", 0, 0.2537, 0.1751], ["Cl", "1a", 0, 0, 0.5439], ["Cl", "1b", 0, 0.5, 0.549], ["Cl", "2h", 0.5, 0.2515, 0.8091]], "relaxed_in": "r²SCAN+U (U = 1 eV on Pu)", "starting_structure": "a calculated one, made by putting other elements into a structure from the Materials Project or the Crystallography Open Database and relaxing it with the learned potential PET-OMat"}, "ground_state": {"method": "r²SCAN+U", "program": "dft", "energy_above_hull_meV_per_atom": 2, "magnetic_order": "ferromagnetic", "kind_of_order_is_decided_in_this_method": false}, "notes_on_the_results": {"notes": ["Because of the f moments of Pu, none of the figures below is given as a value.", "They are fitted to E = −Σ J e·e over pairs of unit vectors, so a positive J favours parallel spins. There are 4 couplings, out to 8.2 Å, which take in those of longer bonds. Of the couplings, 1 is too small to tell from none, and taken as none. The fit has no separate term for one bond within that reach, at 8.19 Å, so its coupling is either missing or taken in by others. The fit misses the energies by 0.00 meV per spin, where those energies span 1.6 meV per spin. The spins are Pu 5.0 μB, by the orders' net moments. Spin–orbit coupling is left out, and the functional describes the f moments of Pu badly, so what follows may be far from the truth.", "The chief couplings in meV, each with the first atom's number of such neighbours: Pu–Pu +0.66 (2 at 4.09 Å), +0.12 (2 at 6.93 Å), 0.00 (2 at 8.19 Å).", "All of one atom's couplings add up to: Pu +1.57 meV.", "In the model this order is stable against every small turn, so no spiral, canting or other order lies lower.", "In a classical Monte Carlo (UppASD) it orders at 2.4 K, against 6.1 K in mean field. In one direction its order has next to no stiffness, since its layers or chains are hardly coupled or since couplings cancel, and a lone layer or chain of such spins never quite orders. So the Monte Carlo's figure is only an estimate: the temperature at which the order spreads across the finite sample that was simulated, or across one of its layers. Whether and where the real crystal orders would depend on its anisotropy and on quantum fluctuations, which are left out. The Curie–Weiss temperature is +6.1 K for these classical spins.", "Magnons, by UppASD's linear spin-wave theory without anisotropy: their band is 1.3 meV wide, and the stiffness D of ħω = Dq² is 1.1 meV Å², the geometric mean of three principal values that run from 0.12 to 4.4. That is an exchange stiffness A of 0.01 pJ/m.", "The remaining notes are on the crystal's structure and ground state.", "The ground state's moments on plutonium are the spins alone, without the orbital moments that spin–orbit coupling brings. The real moments on plutonium, and their order, may be quite different, or they may vanish.", "The magnetic order is undecided, since the lowest states are too close to rank with confidence.", "An order of the f orbitals shifts atoms by up to 0.03 Å, which is averaged out in the structure that is given."]}, "run_times": {"this_property": ["r²SCAN+U single point, 14 runs (24 atoms, spin-polarised): from 2.8 min (24 k-points) to 7.2 min (30 k-points) on 4 vCPUs (Intel Xeon), summing to 64 min.", "UppASD, classical Heisenberg Monte Carlo temperature scan with the model's ground state and spin waves (1 spin and 3 couplings per cell, supercells of some thousands of spins): 26 s on 16 vCPUs (AMD EPYC).", "Together these used 4.4 vCPU-hours."]}}